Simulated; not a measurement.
{"formula": "BiFeO4", "space_group": "I4_1md", "property": "surface energy and work function", "of": {"face": "(1 1 0)", "termination": "2 O, with BiFe at 0.93 Å beneath it as cut"}, "method": {"name": "r²SCAN on a slab", "program": "dft", "known_error": "In our r²SCAN tests on four faces of Fe and Ni, work functions were 0.25 to 1.0 eV too low, and Fe's mean surface energy matched measurement; other magnets' are untested."}, "notes": ["The slab was started in the crystal's magnetic order, and no other was tried at the face.", "The surface stress is rough: in our test on one face of a metal, it went from 0.8 to 1.9 N/m with the mesh and the thickness.", "The moments are sizes, for each element's outermost atoms, however deep those lie. Each is within a sphere whose radius is about 0.4 of its atom's shortest bond, so a change in that bond at the face changes the value by that alone.", "The cut breaks 6.6 Bi–O (2.10 Å) and 6.6 Fe–O (2.04 Å) bonds per nm², for the two new faces together.", "The slab's atoms weren't shaken in DFT, so any distortion that orders the orbitals at the face may have been missed. In our tests with a U on six faces whose ions have a choice of orbitals, shaking lowered two surface energies, by 12 and 23%.", "The slab is bare and stoichiometric. A learned potential (PET-OMat) chose its cut and starting positions, from which r²SCAN relaxed it. A reconstruction may have been missed, and no other thickness was tried.", "The values leave out spin–orbit coupling.", "The remaining notes are on the crystal's structure and ground state.", "Without a U, r²SCAN can turn an insulating oxide or halide with moments into a metal.", "r²SCAN can give a metal moments that are too large, or that the real one lacks, and can choose the wrong order."], "caution": "Some of these results are doubtful; see the notes after them.", "values": {"surface_energy_J_per_m2": 0.67, "work_function_eV": 6.56, "tensile_surface_stress_averaged_over_directions_N_per_m": 1.5, "outer_atoms_move_out_from_slab_middle_A": {"O": -0.02}, "moment_within_spheres_of_topmost_atoms_μB": {"Fe": 2.74}, "their_moment_within_spheres_in_the_crystal_μB": {"Fe": 3.85}}, "structure": {"cell": {"a": 6.753, "c": 6.366}, "sites": [["Bi", "4a", 0, 0, 0], ["Fe", "4a", 0, 0, 0.4834], ["O", "8b", 0, 0.3015, 0.5032], ["O", "8b", 0, 0.311, 0.9841]], "relaxed_in": "r²SCAN", "starting_structure": "a calculated one from the Open Quantum Materials Database", "slab": {"atoms": 36, "thickness_A": 14.3, "surface_cell": {"a": 5.74, "b": 5.74, "gamma": 112.6}}}, "ground_state": {"method": "r²SCAN", "program": "dft", "energy_above_hull_meV_per_atom": 78, "magnetic_order": "antiferromagnetic"}, "notes_on_the_results": {"notes": ["In r²SCAN+U (U = 2.5 eV on Fe) the crystal has a gap of 0.21 eV. Here it's relaxed and cut without the U, which our slabs keep only for closed shells, or for magnets with a clear gap. The slab's d or f electrons may still have settled in other orbitals than the crystal's, which isn't checked directly.", "The remaining notes are on the crystal's structure and ground state.", "Spin–orbit coupling takes the ground state's density of states at the Fermi level from 0.04 to 0.02 per eV per atom."]}, "run_times": {"this_property": ["The learned potential PET-OMat, first guess at the structure, which DFT may not use (12 atoms): 6 s on 4 vCPUs (AMD EPYC).", "The learned potential PET-OMat, screening and relaxations of candidate slabs, 3 runs (at most 96 atoms): from 53 s (1 face) to 4.3 min (13 faces) on 16 vCPUs (Intel Xeon), summing to 6.8 min.", "r²SCAN relaxation in a fixed cell, 5 runs (spin-polarised, cell with vacuum): from 2.8 min (48 atoms, 36 k-points, 11 steps) to 15 min (72 atoms, 28 k-points, 15 steps) on 16 vCPUs (Intel Xeon), summing to 34 min.", "r²SCAN single point, 10 runs (spin-polarised): from 53 s (12 atoms, 1,400 k-points) to 6.4 min (72 atoms, 50 k-points, cell with vacuum) on 16 vCPUs (Intel Xeon), summing to 30 min.", "r²SCAN single point with band energies (72 atoms, 50 k-points, bands at 22 k-points, spin-polarised, cell with vacuum): 9.5 min on 16 vCPUs (Intel Xeon).", "Together these used 21 vCPU-hours.", "These runs were for 5 cuts of its faces together."]}}